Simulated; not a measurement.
{"formula": "Pd2GeAs", "space_group": "Pmc2_1", "property": "Bader charges", "method": {"name": "r²SCAN, with Bader's analysis of the density", "program": "our DFT code", "known_error": "In our tests on over 100 crystals, our DFT code's and VASP's mean charges of an element differed by 0.01 e in the median, and by about 0.3 e at most, in perchlorates, where our DFT code's match a calculation with all the electrons."}, "notes": ["Sites are numbered by element in the order of the structure's list, and are given only where an element's atoms differ by 0.05 e or more.", "A Bader charge is not an oxidation state: in a salt it's usually smaller, and in an alloy it also counts how the atoms share the space.", "Our own script averages the atoms' charges, and gives any maximum of the density on a bond between two like atoms of a non-metal or metalloid to those atoms.", "Electrons between the atoms, as in an electride, count as an atom's unless the density has a maximum there."], "structure": {"cell": {"a": 3.702, "b": 6.296, "c": 5.724}, "sites": [["Pd", "2a", 0, 0.0558, 0], ["Pd", "2b", 0.5, 0.4472, 0.0119], ["Ge", "2a", 0, 0.3327, 0.3166], ["As", "2b", 0.5, 0.1696, 0.699]], "relaxed_in": "r²SCAN", "starting_structure": "a calculated one from the Open Quantum Materials Database"}, "values": {"mean_charges_e": {"Pd": -0.21, "Ge": 0.39, "As": 0.02}, "charges_of_unlike_sites_e": {"Pd1": -0.15, "Pd2": -0.26}, "mean_basin_volumes_Å3": {"Pd": 16.7, "Ge": 15.7, "As": 17.5}}, "ground_state": {"method": "r²SCAN", "program": "our DFT code", "energy_above_hull_meV_per_atom": 82, "magnetic_order": "none"}, "run_times": {"this_property": ["Our DFT code, r²SCAN single point with Bader charges (8 atoms, 700 k-points): 29 s on 4 vCPUs (AMD EPYC)."]}}